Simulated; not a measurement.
{"formula": "Nb7B4C4", "space_group": "Immm", "property": "orbital make-up of the electronic states", "method": {"name": "r²SCAN, with Löwdin's projections of the states", "program": "our DFT code", "known_error": "In our tests on 61 crystals, our DFT code and VASP agreed within 0.05 eV on a centre and 1 point on a share nine times in ten, but another choice of orbitals often changes a share by 10 to 60% of itself, and typically moves a centre by 0.1 eV, or by 0.3 for an early metal's d and 0.7 for a metal's p."}, "notes": ["Our DFT code projects the states on free atoms' orbitals, made orthogonal by Löwdin's method, and our own script averages over energy, so counts and shares are approximate.", "A shell's centre is the mean energy of the middle 80% of its filled states, over all its element's atoms, and its marks are the means around their 10% and 90% points. Its count includes its share of the bonds, so a formally empty shell has one too.", "Energies are from the Fermi level, and states are counted down to −17 eV. A shell may have gaps between its marks, so its centre is a mean and needn't be a level. Weight in a distant band can pull a mark far out, and the centre too.", "Densities of states are of both spins, and are converged to about 5%, except beside narrow peaks and in dips. Those at the Fermi level are averaged over about 0.1 eV, so beside a steep edge they take in its tail.", "The rest of the states lies in shells that aren't named, such as most elements' outer s, or in no orbital, as between the atoms. Most metals' empty p shells aren't projected on, so their neighbours' counts and shares take in part of that weight."], "structure": {"cell": {"a": 3.15, "b": 3.224, "c": 32.28}, "sites": [["Nb", "2a", 0, 0, 0], ["Nb", "4j", 0.5, 0, 0.0815], ["Nb", "4j", 0.5, 0, 0.2142], ["Nb", "4j", 0.5, 0, 0.3529], ["B", "4i", 0, 0, 0.4717], ["B", "4j", 0.5, 0, 0.4423], ["C", "4j", 0.5, 0, 0.1473], ["C", "4j", 0.5, 0, 0.2849]], "relaxed_in": "r²SCAN", "starting_structure": "a measured one from the Crystallography Open Database"}, "values": {"filled_shells": {"Nb 4d": {"electrons_per_atom": 4.0, "centre_eV": null, "lower_mark_eV": null, "upper_mark_eV": -0.9}, "B 2p": {"electrons_per_atom": 2.4, "centre_eV": null, "lower_mark_eV": null, "upper_mark_eV": -2.5}, "C 2p": {"electrons_per_atom": 3.2, "centre_eV": -4.48, "lower_mark_eV": -6.2, "upper_mark_eV": -2.0}}, "states_at_the_fermi_level_per_eV_per_atom": 0.19, "mean_states_per_eV_per_atom_in_ranges_from_the_fermi_level": {"−1.5 to 0 eV": 0.3, "−0.3 to 0 eV": 0.17, "0 to 0.3 eV": 0.22, "0 to 1.5 eV": 0.36}, "shares_at_the_fermi_level_percent": {"Nb 4d": 80, "C 2p": 10, "B 2p": 8, "the rest": 3}, "states_at_the_fermi_level_per_eV_per_atom_of_its_element": {"Nb 4d": 0.33, "B 2p": 0.055, "C 2p": 0.07}}, "ground_state": {"method": "r²SCAN", "program": "our DFT code", "energy_above_hull_meV_per_atom": 0, "magnetic_order": "none"}, "notes_on_the_results": {"notes": ["Part of Nb 4d lies far down, among the s bands, which pull its lower mark down to −9.3 eV, and can pull its centre too, which comes out at −4.00 eV, so neither is given as a value.", "Part of B 2p lies far down, among the s bands, which pull its lower mark down to −9.5 eV, and can pull its centre too, which comes out at −5.06 eV, so neither is given as a value.", "Within 1.5 eV of the Fermi level the density of states, per eV and atom and averaged over about 0.1 eV, is highest (0.52) at −0.95 eV. It stays above half of that from −1.28 to −0.53 eV. Within 1.5 eV of the Fermi level it is lowest (0.17) at −0.20 eV."]}, "run_times": {"this_property": ["Our DFT code, r²SCAN single point with density of states (15 atoms, 11×11×11 k-mesh, 21×21×21 k-mesh for the density of states): 87 s on 16 vCPUs (AMD EPYC)."]}}